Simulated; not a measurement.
{"formula": "CuC2N3", "space_group": "Cmcm", "property": "point defect", "of": {"defect": "Si on N's site", "site_is_one_of": [["N", "4c", 0, 0.2846, 0.25], ["N", "8f", 0, 0.1197, 0.1059]]}, "method": {"name": "r²SCAN+rVV10 supercell at one k-point, searched from several starting structures in PBEsol, corrected for its size, and set against HSE06's band edges", "program": "VASP 6.6.1, with our DFT code for the band edges and the permittivity, and pydefect 0.10.1 for the correction", "known_error": "Twenty-four acceptors' levels were 0.26 eV from measured ones on average, and mostly too deep; formation energies were 0.5 eV off for Schottky and Frenkel pairs, nearly all in halides, and a like calculation of neutral oxygen vacancies was 0.8 eV off."}, "notes": ["Charges from +1 to −1 were calculated, in a supercell of 108 atoms whose images lie 10.1 Å apart. There, at one mean-value k-point, away from Γ, VASP relaxed nine defect structures with PBEsol, and then, with r²SCAN+rVV10, the best at each charge that the defect held. A relaxation stops, often at its first step in the second functional, once it is predicted to gain under 4 meV more in the first or 8 meV in the second, and that gain is counted. One that runs out of steps may have up to 50 meV left. The size correction (after Kumagai and Oba) uses a static permittivity of 4.1 to 8.4 by axis.", "Only the nearest neighbours are listed, so longer bonds may be left out.", "The remaining notes are on the crystal's structure and ground state.", "The gap in r²SCAN+rVV10 is typically 20 to 30% too narrow, by our tests."], "caution": "Some of these results are doubtful; see the notes after them.", "values": {"stable_charges": null, "transition_levels": null, "formation_energy_with_fermi_level_at_valence_band_top_eV": null, "formation_energy_with_fermi_level_in_mid_gap_eV": null}, "structure": {"cell": {"a": 3.37, "b": 5.791, "c": 15.611}, "sites": [["Cu", "4a", 0, 0, 0], ["C", "8f", 0, 0.1842, 0.1767], ["N", "4c", 0, 0.2846, 0.25], ["N", "8f", 0, 0.1197, 0.1059]], "relaxed_in": "r²SCAN+rVV10", "starting_structure": "a calculated one from the Materials Cloud three-dimensional crystals database, as copied in the data set Massive Atomic Diversity"}, "ground_state": {"method": "r²SCAN+rVV10", "program": "our DFT code", "energy_above_hull_meV_per_atom": 346, "magnetic_order": "none"}, "notes_on_the_results": {"notes": ["The band edges are HSE06's, by our DFT code, 3.4 eV apart. Aligned by the mean electrostatic potential, HSE06's valence-band top lies 0.74 eV below r²SCAN+rVV10's, and its conduction-band bottom 0.36 eV above r²SCAN+rVV10's, whose gap is 2.30 eV with the supercell's settings. Unless it is said below, a deep level stays put while those edges move, so its depth changes by that edge's shift.", "The defect's levels aren't settled, since at a charge of −1 the whole cell rearranged. Started from the same rearrangement, the perfect supercell gains nothing that matters in PBEsol, so the rearrangement is the defect's own, and reaches too far for this cell.", "The study goes on without counting those runs of the defect, so none of the numbers below is settled. That leaves no calculated state at a charge of −1, though one there may be stable. It may lie far lower, so any formation energy below may be far too high, and any charge beyond those that were calculated is a guess. As the Fermi level rises through the gap, the defect's charge goes from +1 to 0. (+1/0) lies 0.67 eV above the valence-band top and 2.73 eV below the conduction-band bottom.", "At a charge of 0, with one unpaired electron and 79% of the atoms' spin on four Cu and two N, it has 4 C at 1.83 to 1.90 Å, where N had 2 C at 1.28 Å, and lies 1.2 Å off the site, and 3 Cu atoms have moved 0.9 to 1.1 Å off their sites. At a charge of +1, it has 2 C at 1.83 Å and 1 N at 2.02 Å, where N had 2 C at 1.28 Å, and lies 0.7 Å off the site, and one N atom has moved 0.9 Å towards the defect's site.", "Formation energy, not settled: 4.69 eV with the Fermi level in mid-gap (4.02 eV at the valence-band top and 4.69 eV at the conduction-band bottom), with chemical potentials, counted from the elements at 0 K, of −3.13 eV for Si and 0.00 eV for N, in equilibrium with solid Si₃N₄ from the Materials Project. By these energies the crystal can't form from N₂ at 1000 K and 1 bar (−1.03 eV for N), so, of the growths that its competing phases allow, the one that needs the least of that gas is taken, whether or not it is the best. These energies put the crystal 322 meV per atom above its competing phases of other formulas, so it is taken as level with them, which narrows the chemical potentials' range or fixes them.", "It didn't settle on every site, so a lower one may have been missed.", "These further numbers aren't settled. A state at a charge of −1 isn't counted, since the whole cell rearranged. If it is counted, then by r²SCAN+rVV10's own states, at +1, 0 and −1, (0/−1) lies 1.42 eV below the conduction-band bottom."]}, "run_times": {"this_property": ["Our DFT code, r²SCAN single point, 2 runs (12 atoms): 7 s (288 k-points) and 9 s (60 k-points) on 4 vCPUs.", "Our DFT code, r²SCAN single point with band energies, 3 runs (12 atoms): from 5 s (60 k-points, bands at 12 k-points) to 13 s (60 k-points, bands at 106 k-points) on 4 vCPUs (Intel Xeon 6975P-C), summing to 28 s.", "Our DFT code, HSE06 single point with band energies (12 atoms, 60 k-points, bands at 2 k-points): 10 min on 16 vCPUs (AMD EPYC).", "Our DFT code, r²SCAN DFPT Γ-point phonons, permittivity and Born charges with their ground state (12 atoms, 128 k-points, further k-points of its own for the field's response): 2.3 min on 4 vCPUs (Intel Xeon Platinum 8488C).", "pydefect, finite-size charge corrections, 7 runs: 2 to 4 s each on 4 vCPUs, summing to 19 s.", "Its runs, timed or not, include those on the perfect crystal, and any on an element, but not those behind its hull of competing phases."]}}